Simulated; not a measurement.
{"formula": "Sr2PdMoO6", "space_group": "C2/m", "property": "elastic stiffness", "method": {"name": "r²SCAN, from the stresses under strains of about 1% with the atoms relaxed, at 0 K", "program": "dft", "known_error": "In our tests of r²SCAN on semiconductors and insulators without moments, the bulk modulus was typically 6% from the measured one (167 crystals), and the shear modulus 4%, mostly too high (57)."}, "notes": ["The constants are the independent ones, in Voigt's notation, with x along a and y in the plane of a and b.", "The first three moduli are a polycrystal's, as Hill's means of Reuss's and Voigt's bounds, and they give the sound speeds and the Debye temperature. The hydrostatic bulk modulus is a single crystal's, in the limit of zero pressure. The minimum conductivity is Cahill's estimate of what vibrations alone would carry in the same solid fully disordered, at high temperature, and isn't the crystal's.", "An elastically stable crystal can still have unstable vibrations.", "The remaining notes are on the crystal's structure and ground state.", "In our tests on compounds of Rh, Ir, Pd, Pt or Au with oxygen or a halogen, the gap in r²SCAN was typically 30 to 50% narrower than HSE06's, which may itself be too wide."], "caution": "Some of these results are doubtful; see the notes after them.", "structure": {"cell": {"a": 10.469, "b": 5.418, "c": 5.2, "beta": 112.91}, "sites": [["Sr", "4i", 0.2329, 0, 0.7151], ["Pd", "2a", 0, 0, 0], ["Mo", "2d", 0, 0.5, 0.5], ["O", "4i", 0.3201, 0, 0.2248], ["O", "8j", 0.0637, 0.2497, 0.3089]], "relaxed_in": "r²SCAN", "starting_structure": "a calculated one from the Alexandria database"}, "values": {"bulk_modulus_GPa": 126, "shear_modulus_GPa": 39.9, "young_modulus_GPa": 108, "poisson_ratio": 0.36, "elastically_stable": true, "elastic_constants_GPa": {"C11": 151, "C12": 67.7, "C13": 66.2, "C22": 247, "C23": 136, "C33": 275, "C44": 78.2, "C55": 15.5, "C66": 19.6, "C15": -6.6, "C25": -4.6, "C35": 7.0, "C46": 3.1}, "density_g_per_cm3": 5.79, "hydrostatic_bulk_modulus_GPa": 117, "bulk_modulus_bounds_GPa": [117, 135], "shear_modulus_bounds_GPa": [30.3, 49.6], "universal_anisotropy_index": 3.3, "bulk_over_shear_modulus": 3.16, "young_moduli_along_x_y_z_GPa": [125, 168, 187], "linear_compressibilities_along_x_y_z_per_TPa": [5.26, 1.89, 1.38], "longitudinal_sound_speed_km_per_s": 5.56, "transverse_sound_speed_km_per_s": 2.63, "mean_sound_speed_km_per_s": 2.95, "debye_temperature_K": 369, "minimum_lattice_thermal_conductivity_W_per_m_K": 1.1}, "ground_state": {"method": "r²SCAN", "program": "dft", "energy_above_hull_meV_per_atom": 103, "magnetic_order": "none"}, "notes_on_the_results": {"notes": ["The crystal is so anisotropic that its polycrystal's shear modulus, and what follows from that, is only a rough guide."]}, "run_times": {"this_property": ["r²SCAN relaxation in a fixed cell for the elastic constants, 9 runs (10 atoms, 135 k-points): from 7 s (2 steps) to 25 s (5 steps) on 16 vCPUs (Intel Xeon), summing to 2.5 min."]}}